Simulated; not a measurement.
{"material": "amorphous Hf₀.₇La₀.₃O₁.₃₅N₀.₃₄ on GaN", "family": "amorphous insulators on GaN and silicon carbide", "design": {"channel": "GaN", "host": "Hf", "guest": "La", "share": 0.3, "nitrogen": 0.2}, "what": "one periodic stack of amorphous Hf₀.₇La₀.₃O₁.₃₅N₀.₃₄ and GaN(0001), with two interfaces", "formula": "Ga120Hf28La12H18N136O59", "method": "Quenched from the melt with the learned potential PET-MAD, and partly relaxed in r²SCAN with the channel's inner planes held. The barriers use this stack's line-up, HSE06 edges for the channel, and dielectric-dependent PBE0 edges for the vibrating glass. The channel is two mirrored halves, whose backs are capped with hydrogen and face each other across a gap.", "check_against_measurements": {"summary": "Barriers for holes were compared with 18 photoemission values from three groups, mostly of simple oxides on GaN. A change of insulator within one group's values was 0.63 eV off, against 1.03 eV for predicting no change, but among the metal oxides alone it was hardly better than predicting no change. Barriers for electrons failed the same check (1.6 eV off, no better than no change), and oxynitrides, the interface's own dipole and the other properties are unchecked.", "properties": {"barrier for holes": {"bar": "missed, with an error in a change of 0.63 eV, where 0.5 was allowed and predicting no change gives 1.03", "least_change_taken_as_resolved": "0.65 eV"}}, "failed": {"barrier for electrons": "an error in a change of 1.63 eV, against a bar of 0.50 and 1.60 for predicting no change"}}, "known_limit": "Against 12 measured cases on GaN and SiC, ten of this method's conduction edges were within about 0.8 eV, as often high as low. MgO's was about 3 eV too low, and that of an oxide of Al and Ti 1.5 eV too high. So a change in the barrier for electrons between insulators was no better than predicting none.", "caveats": ["By our own rule, a cell is partly crystallised if its cations' strongest Bragg peak is over half a perfect crystal's. Glassy ones have 0.15 to 0.4 of it, and some lie between.", "The hybrid's gaps of these glasses can miss those of real films by about 2 eV either way. Silica's is 9.9 eV against a measured 8.9 (Afanas'ev and Stesmans, 2000), and MgO's barriers on GaN are 2.3 eV for holes and 0.1 for electrons, against a measured 1.2 and 2.8 (Supardan and colleagues, 2019)."], "against_photoemission": "This very pair wasn't compared. In the check's HfO₂ on GaN, the barrier for holes is 0.31 eV above the median of 2 series of measurements (whose values span 1.3 eV). Nitrogen moves the valence edge, and this design may miss by another amount.", "quench_ps": 13.8, "partly_crystallised": false, "strongest_bragg_peak_of_the_cations": 0.219, "barriers_ev": {"electrons": 2.004, "holes": -0.774}, "r2scan_gap_at_one_k_point_ev": 1.123, "largest_force_left_ev_angstrom": 0.169, "structure_from_learned_potential": {"lattice_angstrom": [[9.567, 5.524, 0.0], [-9.567, 5.524, 0.0], [0.0, 0.0, 46.75]], "sites_fractional": [["Ga", 0.001, 0.5021, 0.5997], ["Ga", 0.1639, 0.8332, 0.6011], ["Ga", 0.9992, 0.0014, 0.5993], ["Ga", 0.1639, 0.3353, 0.5913], ["Ga", 0.3372, 0.6751, 0.5978], ["Ga", 0.3334, 0.1696, 0.603], ["Ga", 0.4977, 0.5014, 0.5992], ["Ga", 0.6729, 0.8435, 0.5984], ["Ga", 0.5011, 0.0064, 0.6028], ["Ga", 0.6651, 0.3407, 0.6015], ["Ga", 0.8328, 0.6694, 0.5991], ["Ga", 0.828, 0.1704, 0.5983], ["N", 0.1669, 0.6703, 0.5859], ["N", 0.331, 0.0017, 0.5884], ["N", 0.1672, 0.1686, 0.5868], ["N", 0.3321, 0.5036, 0.5858], ["N", 0.5042, 0.842, 0.5858], ["N", 0.497, 0.3339, 0.5868], ["N", 0.6653, 0.6702, 0.5865], ["N", 0.839, 0.0091, 0.585], ["N", 0.663, 0.1731, 0.5864], ["N", 0.8339, 0.5026, 0.5869], ["N", 0.0001, 0.8357, 0.5864], ["N", 0.9972, 0.3348, 0.5851], ["Ga", 0.1664, 0.6676, 0.5443], ["Ga", 0.3335, 0.0, 0.5458], ["Ga", 0.1673, 0.1645, 0.5439], ["Ga", 0.3354, 0.5025, 0.5432], ["Ga", 0.5012, 0.8358, 0.5444], ["Ga", 0.4997, 0.3324, 0.5449], ["Ga", 0.6668, 0.6674, 0.5444], ["Ga", 0.8342, 0.0012, 0.5438], ["Ga", 0.6649, 0.1671, 0.5448], ["Ga", 0.8328, 0.4996, 0.5447], ["Ga", 0.0005, 0.8332, 0.5444], ["Ga", 0.9975, 0.3334, 0.543], ["N", 0.0, 0.5, 0.5309], ["N", 0.1667, 0.8333, 0.5309], ["N", 0.0, 0.0, 0.5309], ["N", 0.1667, 0.3333, 0.5309], ["N", 0.3333, 0.6667, 0.5309], ["N", 0.3333, 0.1667, 0.5309], ["N", 0.5, 0.5, 0.5309], ["N", 0.6667, 0.8333, 0.5309], ["N", 0.5, 0.0, 0.5309], ["N", 0.6667, 0.3333, 0.5309], ["N", 0.8333, 0.6667, 0.5309], ["N", 0.8333, 0.1667, 0.5309], ["Ga", 0.0, 0.5, 0.489], ["Ga", 0.1667, 0.8333, 0.489], ["Ga", 0.0, 0.0, 0.489], ["Ga", 0.1667, 0.3333, 0.489], ["Ga", 0.3333, 0.6667, 0.489], ["Ga", 0.3333, 0.1667, 0.489], ["Ga", 0.5, 0.5, 0.489], ["Ga", 0.6667, 0.8333, 0.489], ["Ga", 0.5, 0.0, 0.489], ["Ga", 0.6667, 0.3333, 0.489], ["Ga", 0.8333, 0.6667, 0.489], ["Ga", 0.8333, 0.1667, 0.489], ["N", 0.1667, 0.6667, 0.4754], ["N", 0.3333, 1.0, 0.4754], ["N", 0.1667, 0.1667, 0.4754], ["N", 0.3333, 0.5, 0.4754], ["N", 0.5, 0.8333, 0.4754], ["N", 0.5, 0.3333, 0.4754], ["N", 0.6667, 0.6667, 0.4754], ["N", 0.8333, 1.0, 0.4754], ["N", 0.6667, 0.1667, 0.4754], ["N", 0.8333, 0.5, 0.4754], ["N", 0.0, 0.8333, 0.4754], ["N", 1.0, 0.3333, 0.4754], ["Ga", 0.1667, 0.6667, 0.4335], ["Ga", 0.3333, 1.0, 0.4335], ["Ga", 0.1667, 0.1667, 0.4335], ["Ga", 0.3333, 0.5, 0.4335], ["Ga", 0.5, 0.8333, 0.4335], ["Ga", 0.5, 0.3333, 0.4335], ["Ga", 0.6667, 0.6667, 0.4335], ["Ga", 0.8333, 1.0, 0.4335], ["Ga", 0.6667, 0.1667, 0.4335], ["Ga", 0.8333, 0.5, 0.4335], ["Ga", 0.0, 0.8333, 0.4335], ["Ga", 1.0, 0.3333, 0.4335], ["N", 0.0, 0.5, 0.4198], ["N", 0.1667, 0.8333, 0.4198], ["N", 0.0, 0.0, 0.4198], ["N", 0.1667, 0.3333, 0.4198], ["N", 0.3333, 0.6667, 0.4198], ["N", 0.3333, 0.1667, 0.4198], ["N", 0.5, 0.5, 0.4198], ["N", 0.6667, 0.8333, 0.4198], ["N", 0.5, 0.0, 0.4198], ["N", 0.6667, 0.3333, 0.4198], ["N", 0.8333, 0.6667, 0.4198], ["N", 0.8333, 0.1667, 0.4198], ["Ga", 0.0, 0.5, 0.3779], ["Ga", 0.1667, 0.8333, 0.3779], ["Ga", 0.0, 0.0, 0.3779], ["Ga", 0.1667, 0.3333, 0.3779], ["Ga", 0.3333, 0.6667, 0.3779], ["Ga", 0.3333, 0.1667, 0.3779], ["Ga", 0.5, 0.5, 0.3779], ["Ga", 0.6667, 0.8333, 0.3779], ["Ga", 0.5, 0.0, 0.3779], ["Ga", 0.6667, 0.3333, 0.3779], ["Ga", 0.8333, 0.6667, 0.3779], ["Ga", 0.8333, 0.1667, 0.3779], ["N", 0.1667, 0.6667, 0.3642], ["N", 0.3333, 1.0, 0.3642], ["N", 0.1667, 0.1667, 0.3642], ["N", 0.3333, 0.5, 0.3642], ["N", 0.5, 0.8333, 0.3642], ["N", 0.5, 0.3333, 0.3642], ["N", 0.6667, 0.6667, 0.3642], ["N", 0.8333, 1.0, 0.3642], ["N", 0.6667, 0.1667, 0.3642], ["N", 0.8333, 0.5, 0.3642], ["N", 0.0, 0.8333, 0.3642], ["N", 1.0, 0.3333, 0.3642], ["H", 0.3333, 1.0, 0.3424], ["H", 0.1667, 0.1667, 0.3424], ["H", 0.3333, 0.5, 0.3424], ["H", 0.5, 0.8333, 0.3424], ["H", 0.6667, 0.6667, 0.3424], ["H", 0.6667, 0.1667, 0.3424], ["H", 0.8333, 0.5, 0.3424], ["H", 0.0, 0.8333, 0.3424], ["H", 1.0, 0.3333, 0.3424], ["Ga", 0.9967, 0.5008, 0.9983], ["Ga", 0.1696, 0.8365, 0.0092], ["Ga", 0.0058, 0.0024, 0.0012], ["Ga", 0.1634, 0.3293, 0.9974], ["Ga", 0.3388, 0.6705, 0.0002], ["Ga", 0.3318, 0.1642, 0.9979], ["Ga", 0.5001, 0.4972, 1.0], ["Ga", 0.6685, 0.8345, 0.998], ["Ga", 0.5041, 0.997, 0.0], ["Ga", 0.6609, 0.3249, 0.998], ["Ga", 0.8333, 0.6708, 0.9988], ["Ga", 0.8341, 0.1638, 0.0081], ["N", 0.167, 0.6655, 0.0131], ["N", 0.3392, 0.0014, 0.0146], ["N", 0.1692, 0.169, 0.0141], ["N", 0.3303, 0.4986, 0.0127], ["N", 0.5031, 0.8328, 0.0143], ["N", 0.4985, 0.3292, 0.0132], ["N", 0.666, 0.6673, 0.0132], ["N", 0.8367, 0.9982, 0.0147], ["N", 0.6671, 0.1648, 0.0144], ["N", 0.8287, 0.4984, 0.0117], ["N", 0.0005, 0.8332, 0.0148], ["N", 0.9999, 0.3358, 0.0131], ["Ga", 0.167, 0.6644, 0.0563], ["Ga", 0.3365, 0.0032, 0.0566], ["Ga", 0.1679, 0.1678, 0.0554], ["Ga", 0.3333, 0.4993, 0.0549], ["Ga", 0.5009, 0.8332, 0.0556], ["Ga", 0.4998, 0.3329, 0.055], ["Ga", 0.6661, 0.6666, 0.055], ["Ga", 0.8331, 0.9975, 0.0567], ["Ga", 0.6651, 0.167, 0.0565], ["Ga", 0.832, 0.4996, 0.0544], ["Ga", 0.9977, 0.8329, 0.0569], ["Ga", 0.0026, 0.3355, 0.056], ["N", 0.0, 0.5, 0.0692], ["N", 0.1667, 0.8333, 0.0692], ["N", 0.0, 0.0, 0.0692], ["N", 0.1667, 0.3333, 0.0692], ["N", 0.3333, 0.6667, 0.0692], ["N", 0.3333, 0.1667, 0.0692], ["N", 0.5, 0.5, 0.0692], ["N", 0.6667, 0.8333, 0.0692], ["N", 0.5, 0.0, 0.0692], ["N", 0.6667, 0.3333, 0.0692], ["N", 0.8333, 0.6667, 0.0692], ["N", 0.8333, 0.1667, 0.0692], ["Ga", 0.0, 0.5, 0.1111], ["Ga", 0.1667, 0.8333, 0.1111], ["Ga", 0.0, 0.0, 0.1111], ["Ga", 0.1667, 0.3333, 0.1111], ["Ga", 0.3333, 0.6667, 0.1111], ["Ga", 0.3333, 0.1667, 0.1111], ["Ga", 0.5, 0.5, 0.1111], ["Ga", 0.6667, 0.8333, 0.1111], ["Ga", 0.5, 0.0, 0.1111], ["Ga", 0.6667, 0.3333, 0.1111], ["Ga", 0.8333, 0.6667, 0.1111], ["Ga", 0.8333, 0.1667, 0.1111], ["N", 0.1667, 0.6667, 0.1248], ["N", 0.3333, 1.0, 0.1248], ["N", 0.1667, 0.1667, 0.1248], ["N", 0.3333, 0.5, 0.1248], ["N", 0.5, 0.8333, 0.1248], ["N", 0.5, 0.3333, 0.1248], ["N", 0.6667, 0.6667, 0.1248], ["N", 0.8333, 1.0, 0.1248], ["N", 0.6667, 0.1667, 0.1248], ["N", 0.8333, 0.5, 0.1248], ["N", 0.0, 0.8333, 0.1248], ["N", 1.0, 0.3333, 0.1248], ["Ga", 0.1667, 0.6667, 0.1667], ["Ga", 0.3333, 1.0, 0.1667], ["Ga", 0.1667, 0.1667, 0.1667], ["Ga", 0.3333, 0.5, 0.1667], ["Ga", 0.5, 0.8333, 0.1667], ["Ga", 0.5, 0.3333, 0.1667], ["Ga", 0.6667, 0.6667, 0.1667], ["Ga", 0.8333, 1.0, 0.1667], ["Ga", 0.6667, 0.1667, 0.1667], ["Ga", 0.8333, 0.5, 0.1667], ["Ga", 0.0, 0.8333, 0.1667], ["Ga", 1.0, 0.3333, 0.1667], ["N", 0.0, 0.5, 0.1804], ["N", 0.1667, 0.8333, 0.1804], ["N", 0.0, 0.0, 0.1804], ["N", 0.1667, 0.3333, 0.1804], ["N", 0.3333, 0.6667, 0.1804], ["N", 0.3333, 0.1667, 0.1804], ["N", 0.5, 0.5, 0.1804], ["N", 0.6667, 0.8333, 0.1804], ["N", 0.5, 0.0, 0.1804], ["N", 0.6667, 0.3333, 0.1804], ["N", 0.8333, 0.6667, 0.1804], ["N", 0.8333, 0.1667, 0.1804], ["Ga", 0.0, 0.5, 0.2222], ["Ga", 0.1667, 0.8333, 0.2222], ["Ga", 0.0, 0.0, 0.2222], ["Ga", 0.1667, 0.3333, 0.2222], ["Ga", 0.3333, 0.6667, 0.2222], ["Ga", 0.3333, 0.1667, 0.2222], ["Ga", 0.5, 0.5, 0.2222], ["Ga", 0.6667, 0.8333, 0.2222], ["Ga", 0.5, 0.0, 0.2222], ["Ga", 0.6667, 0.3333, 0.2222], ["Ga", 0.8333, 0.6667, 0.2222], ["Ga", 0.8333, 0.1667, 0.2222], ["N", 0.1667, 0.6667, 0.2359], ["N", 0.3333, 1.0, 0.2359], ["N", 0.1667, 0.1667, 0.2359], ["N", 0.3333, 0.5, 0.2359], ["N", 0.5, 0.8333, 0.2359], ["N", 0.5, 0.3333, 0.2359], ["N", 0.6667, 0.6667, 0.2359], ["N", 0.8333, 1.0, 0.2359], ["N", 0.6667, 0.1667, 0.2359], ["N", 0.8333, 0.5, 0.2359], ["N", 0.0, 0.8333, 0.2359], ["N", 1.0, 0.3333, 0.2359], ["H", 0.3333, 1.0, 0.2577], ["H", 0.1667, 0.1667, 0.2577], ["H", 0.3333, 0.5, 0.2577], ["H", 0.5, 0.8333, 0.2577], ["H", 0.6667, 0.6667, 0.2577], ["H", 0.6667, 0.1667, 0.2577], ["H", 0.8333, 0.5, 0.2577], ["H", 0.0, 0.8333, 0.2577], ["H", 1.0, 0.3333, 0.2577], ["O", 0.4892, 0.4879, 0.9604], ["O", 0.2014, 0.6047, 0.8439], ["O", 0.8278, 0.3116, 0.6919], ["La", 0.7107, 0.2965, 0.8612], ["Hf", 0.6376, 0.0654, 0.8056], ["La", 0.166, 0.7312, 0.9329], ["O", 0.5481, 0.151, 0.6998], ["N", 0.2975, 0.1777, 0.7114], ["Hf", 0.506, 0.2857, 0.7251], ["O", 0.4793, 0.3876, 0.7589], ["N", 0.3857, 0.898, 0.8162], ["O", 0.2898, 0.3553, 0.8535], ["Hf", 0.5924, 0.7609, 0.7721], ["Hf", 0.3459, 0.9253, 0.7749], ["N", 0.3918, 0.9152, 0.9113], ["O", 0.2986, 0.0794, 0.7724], ["O", 0.8249, 0.6722, 0.6392], ["Hf", 0.0149, 0.3032, 0.77], ["O", 0.8017, 0.1604, 0.7782], ["N", 0.3087, 0.1237, 0.959], ["O", 0.0137, 0.9066, 0.7538], ["O", 0.0799, 0.7812, 0.8949], ["O", 0.6942, 0.8965, 0.9008], ["N", 0.398, 0.594, 0.7927], ["Hf", 0.2166, 0.4715, 0.872], ["O", 0.1069, 0.8618, 0.6956], ["N", 0.5372, 0.9977, 0.7618], ["Hf", 0.1662, 0.1558, 0.9354], ["Hf", 0.8731, 0.0641, 0.6623], ["Hf", 0.0272, 0.3778, 0.702], ["O", 0.4853, 0.4884, 0.6383], ["O", 0.988, 0.989, 0.6394], ["O", 0.0226, 0.4129, 0.8032], ["La", 0.6967, 0.4901, 0.9315], ["N", 0.1534, 0.3226, 0.957], ["O", 0.0116, 0.9991, 0.9619], ["Hf", 0.6306, 0.7004, 0.88], ["Hf", 0.9671, 0.8278, 0.6667], ["Hf", 0.6785, 0.2103, 0.6634], ["N", 0.1596, 0.464, 0.7406], ["O", 0.2885, 0.3582, 0.9087], ["O", 0.0205, 0.3192, 0.8771], ["Hf", 0.5316, 0.8495, 0.931], ["La", 0.9214, 0.8282, 0.8047], ["Hf", 0.4026, 0.7199, 0.8246], ["N", 0.4671, 0.6559, 0.735], ["O", 0.2351, 0.5158, 0.6836], ["O", 0.5447, 0.4185, 0.6939], ["O", 0.2738, 0.1105, 0.9032], ["O", 0.0481, 0.2397, 0.6759], ["N", 0.6908, 0.9896, 0.6901], ["O", 0.9811, 0.0546, 0.9115], ["La", 0.702, 0.4486, 0.7881], ["La", 0.3244, 0.013, 0.6761], ["O", 0.449, 0.6558, 0.8602], ["O", 0.6798, 0.2988, 0.746], ["Hf", 0.7177, 0.8291, 0.7085], ["O", 0.794, 0.7123, 0.9072], ["O", 0.0656, 0.588, 0.6986], ["O", 0.7317, 0.9153, 0.7458], ["O", 0.051, 0.0569, 0.827], ["La", 0.967, 0.3539, 0.9246], ["La", 0.8984, 0.0494, 0.8636], ["O", 0.5847, 0.6988, 0.6771], ["Hf", 0.7039, 0.1272, 0.7357], ["La", 0.2773, 0.9347, 0.8669], ["La", 0.2985, 0.3344, 0.6721], ["Hf", 0.4039, 0.3, 0.8826], ["O", 0.0613, 0.7754, 0.8388], ["O", 0.3995, 0.1785, 0.8505], ["O", 0.5102, 0.9933, 0.9609], ["O", 0.1372, 0.8068, 0.6418], ["Hf", 0.9017, 0.6759, 0.8705], ["La", 0.99, 0.6985, 0.7344], ["O", 0.639, 0.2866, 0.9591], ["O", 0.2363, 0.7708, 0.7467], ["O", 0.9214, 0.2183, 0.731], ["N", 0.9452, 0.6285, 0.7829], ["Hf", 0.0214, 0.5829, 0.8184], ["N", 0.5153, 0.02, 0.6433], ["N", 0.6878, 0.8704, 0.959], ["O", 0.0332, 0.4974, 0.6377], ["O", 0.9103, 0.9471, 0.6914], ["O", 0.3106, 0.1699, 0.642], ["O", 0.8226, 0.187, 0.6379], ["O", 0.5525, 0.2595, 0.904], ["O", 0.581, 0.4932, 0.8828], ["Hf", 0.2935, 0.659, 0.721], ["O", 0.7066, 0.676, 0.7796], ["O", 0.7366, 0.1089, 0.8448], ["N", 0.8396, 0.5117, 0.8396], ["O", 0.613, 0.8605, 0.8099], ["O", 0.7014, 0.8932, 0.6365], ["Hf", 0.3445, 0.4671, 0.7592], ["O", 0.8079, 0.6882, 0.6954], ["La", 0.2675, 0.2152, 0.8151], ["Hf", 0.452, 0.1081, 0.9345], ["Hf", 0.5288, 0.8536, 0.6607], ["O", 0.6658, 0.3594, 0.6417], ["O", 0.4863, 0.6578, 0.9159], ["Hf", 0.3363, 0.5041, 0.9408], ["O", 0.3534, 0.803, 0.6871], ["O", 0.1893, 0.5413, 0.9116], ["O", 0.6231, 0.2375, 0.8129], ["O", 0.3496, 0.6859, 0.9597], ["O", 0.3529, 0.698, 0.6369], ["O", 0.845, 0.7044, 0.9602], ["O", 0.8591, 0.4755, 0.9004], ["Hf", 0.6502, 0.5634, 0.6647], ["Hf", 0.174, 0.6468, 0.6604], ["N", 0.8034, 0.7805, 0.8527], ["Hf", 0.1669, 0.0962, 0.7461], ["Hf", 0.8427, 0.8723, 0.936], ["N", 0.1671, 0.2496, 0.7709], ["O", 0.0047, 0.5178, 0.9591]]}, "structure_after_r2scan": {"lattice_angstrom": [[9.567, 5.524, 0.0], [-9.567, 5.524, 0.0], [0.0, 0.0, 46.75]], "sites_fractional": [["Ga", 0.003, 0.5014, 0.5999], ["Ga", 0.1657, 0.8321, 0.6018], ["Ga", 1.0, 0.9978, 0.5988], ["Ga", 0.1648, 0.3346, 0.5923], ["Ga", 0.3402, 0.6744, 0.5988], ["Ga", 0.3344, 0.1682, 0.6039], ["Ga", 0.5004, 0.5009, 0.6014], ["Ga", 0.6723, 0.8404, 0.599], ["Ga", 0.5026, 0.0033, 0.6044], ["Ga", 0.6651, 0.3366, 0.6016], ["Ga", 0.8325, 0.6665, 0.6006], ["Ga", 0.8291, 0.1692, 0.5981], ["N", 0.17, 0.6702, 0.5861], ["N", 0.3326, 0.0008, 0.5888], ["N", 0.1682, 0.1675, 0.5868], ["N", 0.3344, 0.5021, 0.5865], ["N", 0.5056, 0.8407, 0.5859], ["N", 0.4976, 0.3338, 0.5873], ["N", 0.6663, 0.6681, 0.5869], ["N", 0.8389, 0.0067, 0.5852], ["N", 0.6632, 0.17, 0.5864], ["N", 0.8348, 0.501, 0.5872], ["N", 0.0004, 0.8313, 0.5865], ["N", 0.9983, 0.3339, 0.5849], ["Ga", 0.1671, 0.668, 0.5448], ["Ga", 0.3339, 0.9999, 0.5464], ["Ga", 0.1676, 0.1648, 0.5443], ["Ga", 0.3359, 0.5024, 0.544], ["Ga", 0.5014, 0.836, 0.5448], ["Ga", 0.4995, 0.3327, 0.5456], ["Ga", 0.6669, 0.667, 0.5451], ["Ga", 0.8339, 0.0008, 0.5441], ["Ga", 0.6644, 0.1665, 0.5451], ["Ga", 0.8329, 0.4997, 0.5452], ["Ga", 0.0003, 0.8321, 0.5448], ["Ga", 0.9979, 0.3334, 0.5433], ["N", 0.0, 0.5, 0.5309], ["N", 0.1667, 0.8333, 0.5309], ["N", 0.0, 0.0, 0.5309], ["N", 0.1667, 0.3333, 0.5309], ["N", 0.3333, 0.6667, 0.5309], ["N", 0.3333, 0.1667, 0.5309], ["N", 0.5, 0.5, 0.5309], ["N", 0.6667, 0.8333, 0.5309], ["N", 0.5, 0.0, 0.5309], ["N", 0.6667, 0.3333, 0.5309], ["N", 0.8333, 0.6667, 0.5309], ["N", 0.8333, 0.1667, 0.5309], ["Ga", 0.0, 0.5, 0.489], ["Ga", 0.1667, 0.8333, 0.489], ["Ga", 0.0, 0.0, 0.489], ["Ga", 0.1667, 0.3333, 0.489], ["Ga", 0.3333, 0.6667, 0.489], ["Ga", 0.3333, 0.1667, 0.489], ["Ga", 0.5, 0.5, 0.489], ["Ga", 0.6667, 0.8333, 0.489], ["Ga", 0.5, 0.0, 0.489], ["Ga", 0.6667, 0.3333, 0.489], ["Ga", 0.8333, 0.6667, 0.489], ["Ga", 0.8333, 0.1667, 0.489], ["N", 0.1667, 0.6667, 0.4754], ["N", 0.3333, 1.0, 0.4754], ["N", 0.1667, 0.1667, 0.4754], ["N", 0.3333, 0.5, 0.4754], ["N", 0.5, 0.8333, 0.4754], ["N", 0.5, 0.3333, 0.4754], ["N", 0.6667, 0.6667, 0.4754], ["N", 0.8333, 1.0, 0.4754], ["N", 0.6667, 0.1667, 0.4754], ["N", 0.8333, 0.5, 0.4754], ["N", 0.0, 0.8333, 0.4754], ["N", 1.0, 0.3333, 0.4754], ["Ga", 0.1667, 0.6667, 0.4335], ["Ga", 0.3333, 1.0, 0.4335], ["Ga", 0.1667, 0.1667, 0.4335], ["Ga", 0.3333, 0.5, 0.4335], ["Ga", 0.5, 0.8333, 0.4335], ["Ga", 0.5, 0.3333, 0.4335], ["Ga", 0.6667, 0.6667, 0.4335], ["Ga", 0.8333, 1.0, 0.4335], ["Ga", 0.6667, 0.1667, 0.4335], ["Ga", 0.8333, 0.5, 0.4335], ["Ga", 0.0, 0.8333, 0.4335], ["Ga", 1.0, 0.3333, 0.4335], ["N", 0.0, 0.5, 0.4198], ["N", 0.1667, 0.8333, 0.4198], ["N", 0.0, 0.0, 0.4198], ["N", 0.1667, 0.3333, 0.4198], ["N", 0.3333, 0.6667, 0.4198], ["N", 0.3333, 0.1667, 0.4198], ["N", 0.5, 0.5, 0.4198], ["N", 0.6667, 0.8333, 0.4198], ["N", 0.5, 0.0, 0.4198], ["N", 0.6667, 0.3333, 0.4198], ["N", 0.8333, 0.6667, 0.4198], ["N", 0.8333, 0.1667, 0.4198], ["Ga", 0.0, 0.5, 0.3779], ["Ga", 0.1667, 0.8333, 0.3779], ["Ga", 0.0, 0.0, 0.3779], ["Ga", 0.1667, 0.3333, 0.3779], ["Ga", 0.3333, 0.6667, 0.3779], ["Ga", 0.3333, 0.1667, 0.3779], ["Ga", 0.5, 0.5, 0.3779], ["Ga", 0.6667, 0.8333, 0.3779], ["Ga", 0.5, 0.0, 0.3779], ["Ga", 0.6667, 0.3333, 0.3779], ["Ga", 0.8333, 0.6667, 0.3779], ["Ga", 0.8333, 0.1667, 0.3779], ["N", 0.1667, 0.6667, 0.3642], ["N", 0.3333, 1.0, 0.3642], ["N", 0.1667, 0.1667, 0.3642], ["N", 0.3333, 0.5, 0.3642], ["N", 0.5, 0.8333, 0.3642], ["N", 0.5, 0.3333, 0.3642], ["N", 0.6667, 0.6667, 0.3642], ["N", 0.8333, 1.0, 0.3642], ["N", 0.6667, 0.1667, 0.3642], ["N", 0.8333, 0.5, 0.3642], ["N", 0.0, 0.8333, 0.3642], ["N", 1.0, 0.3333, 0.3642], ["H", 0.3333, 1.0, 0.3424], ["H", 0.1667, 0.1667, 0.3424], ["H", 0.3333, 0.5, 0.3424], ["H", 0.5, 0.8333, 0.3424], ["H", 0.6667, 0.6667, 0.3424], ["H", 0.6667, 0.1667, 0.3424], ["H", 0.8333, 0.5, 0.3424], ["H", 0.0, 0.8333, 0.3424], ["H", 1.0, 0.3333, 0.3424], ["Ga", 0.9955, 0.499, 0.9985], ["Ga", 0.1693, 0.8367, 0.0081], ["Ga", 0.0041, 0.0, 0.0006], ["Ga", 0.1616, 0.3261, 0.9971], ["Ga", 0.3371, 0.6678, 0.9995], ["Ga", 0.3312, 0.162, 0.9976], ["Ga", 0.4976, 0.4951, 0.9996], ["Ga", 0.6672, 0.8329, 0.9974], ["Ga", 0.5032, 0.9956, 0.999], ["Ga", 0.6606, 0.324, 0.9975], ["Ga", 0.8312, 0.6676, 0.9982], ["Ga", 0.8328, 0.1623, 0.0073], ["N", 0.1664, 0.6653, 0.013], ["N", 0.3394, 0.9999, 0.0145], ["N", 0.1678, 0.166, 0.014], ["N", 0.3287, 0.4967, 0.0128], ["N", 0.5015, 0.8313, 0.0139], ["N", 0.4979, 0.3281, 0.0131], ["N", 0.6644, 0.6652, 0.0131], ["N", 0.8359, 0.9971, 0.0145], ["N", 0.6659, 0.1631, 0.0141], ["N", 0.828, 0.497, 0.0121], ["N", 0.9991, 0.8309, 0.0145], ["N", 0.9989, 0.334, 0.0134], ["Ga", 0.1671, 0.6647, 0.0558], ["Ga", 0.3365, 0.0028, 0.0561], ["Ga", 0.1677, 0.1675, 0.055], ["Ga", 0.3329, 0.4991, 0.0546], ["Ga", 0.5007, 0.8331, 0.0551], ["Ga", 0.4996, 0.3328, 0.0546], ["Ga", 0.6658, 0.6664, 0.0546], ["Ga", 0.8332, 0.9976, 0.0562], ["Ga", 0.6649, 0.1668, 0.056], ["Ga", 0.8316, 0.4994, 0.0542], ["Ga", 0.9976, 0.8326, 0.0564], ["Ga", 0.0022, 0.335, 0.0556], ["N", 0.0, 0.5, 0.0692], ["N", 0.1667, 0.8333, 0.0692], ["N", 0.0, 0.0, 0.0692], ["N", 0.1667, 0.3333, 0.0692], ["N", 0.3333, 0.6667, 0.0692], ["N", 0.3333, 0.1667, 0.0692], ["N", 0.5, 0.5, 0.0692], ["N", 0.6667, 0.8333, 0.0692], ["N", 0.5, 0.0, 0.0692], ["N", 0.6667, 0.3333, 0.0692], ["N", 0.8333, 0.6667, 0.0692], ["N", 0.8333, 0.1667, 0.0692], ["Ga", 0.0, 0.5, 0.1111], ["Ga", 0.1667, 0.8333, 0.1111], ["Ga", 0.0, 0.0, 0.1111], ["Ga", 0.1667, 0.3333, 0.1111], ["Ga", 0.3333, 0.6667, 0.1111], ["Ga", 0.3333, 0.1667, 0.1111], ["Ga", 0.5, 0.5, 0.1111], ["Ga", 0.6667, 0.8333, 0.1111], ["Ga", 0.5, 0.0, 0.1111], ["Ga", 0.6667, 0.3333, 0.1111], ["Ga", 0.8333, 0.6667, 0.1111], ["Ga", 0.8333, 0.1667, 0.1111], ["N", 0.1667, 0.6667, 0.1248], ["N", 0.3333, 1.0, 0.1248], ["N", 0.1667, 0.1667, 0.1248], ["N", 0.3333, 0.5, 0.1248], ["N", 0.5, 0.8333, 0.1248], ["N", 0.5, 0.3333, 0.1248], ["N", 0.6667, 0.6667, 0.1248], ["N", 0.8333, 1.0, 0.1248], ["N", 0.6667, 0.1667, 0.1248], ["N", 0.8333, 0.5, 0.1248], ["N", 0.0, 0.8333, 0.1248], ["N", 1.0, 0.3333, 0.1248], ["Ga", 0.1667, 0.6667, 0.1667], ["Ga", 0.3333, 1.0, 0.1667], ["Ga", 0.1667, 0.1667, 0.1667], ["Ga", 0.3333, 0.5, 0.1667], ["Ga", 0.5, 0.8333, 0.1667], ["Ga", 0.5, 0.3333, 0.1667], ["Ga", 0.6667, 0.6667, 0.1667], ["Ga", 0.8333, 1.0, 0.1667], ["Ga", 0.6667, 0.1667, 0.1667], ["Ga", 0.8333, 0.5, 0.1667], ["Ga", 0.0, 0.8333, 0.1667], ["Ga", 1.0, 0.3333, 0.1667], ["N", 0.0, 0.5, 0.1804], ["N", 0.1667, 0.8333, 0.1804], ["N", 0.0, 0.0, 0.1804], ["N", 0.1667, 0.3333, 0.1804], ["N", 0.3333, 0.6667, 0.1804], ["N", 0.3333, 0.1667, 0.1804], ["N", 0.5, 0.5, 0.1804], ["N", 0.6667, 0.8333, 0.1804], ["N", 0.5, 0.0, 0.1804], ["N", 0.6667, 0.3333, 0.1804], ["N", 0.8333, 0.6667, 0.1804], ["N", 0.8333, 0.1667, 0.1804], ["Ga", 0.0, 0.5, 0.2222], ["Ga", 0.1667, 0.8333, 0.2222], ["Ga", 0.0, 0.0, 0.2222], ["Ga", 0.1667, 0.3333, 0.2222], ["Ga", 0.3333, 0.6667, 0.2222], ["Ga", 0.3333, 0.1667, 0.2222], ["Ga", 0.5, 0.5, 0.2222], ["Ga", 0.6667, 0.8333, 0.2222], ["Ga", 0.5, 0.0, 0.2222], ["Ga", 0.6667, 0.3333, 0.2222], ["Ga", 0.8333, 0.6667, 0.2222], ["Ga", 0.8333, 0.1667, 0.2222], ["N", 0.1667, 0.6667, 0.2359], ["N", 0.3333, 1.0, 0.2359], ["N", 0.1667, 0.1667, 0.2359], ["N", 0.3333, 0.5, 0.2359], ["N", 0.5, 0.8333, 0.2359], ["N", 0.5, 0.3333, 0.2359], ["N", 0.6667, 0.6667, 0.2359], ["N", 0.8333, 1.0, 0.2359], ["N", 0.6667, 0.1667, 0.2359], ["N", 0.8333, 0.5, 0.2359], ["N", 0.0, 0.8333, 0.2359], ["N", 1.0, 0.3333, 0.2359], ["H", 0.3333, 1.0, 0.2577], ["H", 0.1667, 0.1667, 0.2577], ["H", 0.3333, 0.5, 0.2577], ["H", 0.5, 0.8333, 0.2577], ["H", 0.6667, 0.6667, 0.2577], ["H", 0.6667, 0.1667, 0.2577], ["H", 0.8333, 0.5, 0.2577], ["H", 0.0, 0.8333, 0.2577], ["H", 1.0, 0.3333, 0.2577], ["O", 0.4802, 0.48, 0.9605], ["O", 0.1841, 0.5775, 0.8422], ["O", 0.835, 0.34, 0.6884], ["La", 0.7176, 0.2819, 0.8607], ["Hf", 0.6115, 0.0428, 0.8051], ["La", 0.1534, 0.7158, 0.9307], ["O", 0.554, 0.1436, 0.7013], ["N", 0.2925, 0.1678, 0.7129], ["Hf", 0.5033, 0.2745, 0.7273], ["O", 0.4528, 0.3452, 0.7633], ["N", 0.3654, 0.8732, 0.8163], ["O", 0.269, 0.3313, 0.8528], ["Hf", 0.5645, 0.7176, 0.7706], ["Hf", 0.3122, 0.9005, 0.776], ["N", 0.3808, 0.8994, 0.9112], ["O", 0.1962, 0.9966, 0.7735], ["O", 0.8254, 0.6674, 0.6403], ["Hf", 0.9857, 0.2779, 0.7677], ["O", 0.7749, 0.1286, 0.7772], ["N", 0.3038, 0.1156, 0.9591], ["O", 0.9299, 0.8855, 0.7433], ["O", 0.0689, 0.7752, 0.8943], ["O", 0.6846, 0.8839, 0.9002], ["N", 0.3761, 0.5587, 0.7928], ["Hf", 0.1993, 0.4496, 0.8711], ["O", 0.1134, 0.8616, 0.6981], ["N", 0.5025, 0.0205, 0.7624], ["Hf", 0.1596, 0.1454, 0.9348], ["Hf", 0.8774, 0.0582, 0.6607], ["Hf", 0.0177, 0.3683, 0.7007], ["O", 0.496, 0.4982, 0.6407], ["O", 0.9903, 0.9796, 0.638], ["O", 0.9907, 0.3916, 0.8004], ["La", 0.6819, 0.4778, 0.9298], ["N", 0.1454, 0.3117, 0.957], ["O", 0.0059, 0.9885, 0.9617], ["Hf", 0.6179, 0.6843, 0.8789], ["Hf", 0.9793, 0.8255, 0.6668], ["Hf", 0.6851, 0.2076, 0.6639], ["N", 0.1397, 0.4408, 0.74], ["O", 0.2811, 0.3434, 0.9083], ["O", 0.9986, 0.3028, 0.8774], ["Hf", 0.5247, 0.8387, 0.9302], ["La", 0.9073, 0.814, 0.8035], ["Hf", 0.3873, 0.6941, 0.8235], ["N", 0.4381, 0.604, 0.7354], ["O", 0.2338, 0.5056, 0.683], ["O", 0.5481, 0.4142, 0.6964], ["O", 0.2719, 0.0992, 0.9037], ["O", 0.0473, 0.2355, 0.6751], ["N", 0.7105, 0.9985, 0.69], ["O", 0.9756, 0.0405, 0.9112], ["La", 0.6914, 0.4284, 0.7889], ["La", 0.3313, 0.0082, 0.6775], ["O", 0.4325, 0.6352, 0.8598], ["O", 0.685, 0.3053, 0.7463], ["Hf", 0.7617, 0.849, 0.7128], ["O", 0.7812, 0.6996, 0.9064], ["O", 0.0744, 0.5867, 0.6983], ["O", 0.6675, 0.8934, 0.7443], ["O", 0.0324, 0.0375, 0.8276], ["La", 0.9537, 0.3428, 0.9252], ["La", 0.8843, 0.0324, 0.8635], ["O", 0.6107, 0.7121, 0.6835], ["Hf", 0.676, 0.0995, 0.7358], ["La", 0.2663, 0.9186, 0.8645], ["La", 0.3005, 0.3286, 0.6742], ["Hf", 0.3906, 0.2817, 0.8806], ["O", 0.0501, 0.7598, 0.8385], ["O", 0.373, 0.1549, 0.8486], ["O", 0.5085, 0.9904, 0.9601], ["O", 0.1439, 0.807, 0.6425], ["Hf", 0.8921, 0.6623, 0.8695], ["La", 0.9805, 0.6766, 0.7338], ["O", 0.6413, 0.2864, 0.959], ["O", 0.2286, 0.7453, 0.7481], ["O", 0.8938, 0.2102, 0.7288], ["N", 0.9434, 0.6299, 0.7825], ["Hf", 0.0131, 0.5706, 0.817], ["N", 0.5176, 0.0111, 0.6447], ["N", 0.6849, 0.866, 0.9585], ["O", 0.0453, 0.499, 0.637], ["O", 0.9382, 0.9608, 0.6899], ["O", 0.3121, 0.1666, 0.6428], ["O", 0.8264, 0.1841, 0.6374], ["O", 0.5472, 0.2438, 0.9022], ["O", 0.5659, 0.477, 0.8819], ["Hf", 0.2831, 0.6353, 0.7215], ["O", 0.6934, 0.6521, 0.777], ["O", 0.7161, 0.0789, 0.8436], ["N", 0.833, 0.4971, 0.8389], ["O", 0.5861, 0.8333, 0.8061], ["O", 0.7007, 0.8819, 0.6371], ["Hf", 0.3163, 0.4288, 0.759], ["O", 0.8266, 0.6906, 0.6959], ["La", 0.2437, 0.1908, 0.8125], ["Hf", 0.4403, 0.0942, 0.9325], ["Hf", 0.5399, 0.8516, 0.6642], ["O", 0.6611, 0.3447, 0.641], ["O", 0.4788, 0.6468, 0.9156], ["Hf", 0.3267, 0.4927, 0.9396], ["O", 0.3604, 0.7951, 0.6888], ["O", 0.1806, 0.5249, 0.9109], ["O", 0.6133, 0.2214, 0.815], ["O", 0.3437, 0.6753, 0.9595], ["O", 0.3646, 0.6964, 0.6376], ["O", 0.8381, 0.6948, 0.9597], ["O", 0.857, 0.4736, 0.901], ["Hf", 0.6556, 0.568, 0.6686], ["Hf", 0.1856, 0.6434, 0.6607], ["N", 0.7887, 0.7619, 0.8515], ["Hf", 0.1235, 0.0608, 0.7413], ["Hf", 0.8365, 0.8609, 0.9353], ["N", 0.1302, 0.2115, 0.7676], ["O", 0.0014, 0.5103, 0.9597]]}, "definitions": "The barrier for holes is the channel's valence edge less the insulator's, and that for electrons is the insulator's conduction edge less the channel's. By our own rule, the glass's valence edge passes over one filled level for every 20 anions, which in oxides usually puts it 0.2 to 0.7 eV under the highest, and with nitrogen can put it further. Its conduction edge passes over up to as many empty levels that are spread over fewer than ten atoms.", "run_times": ["r²SCAN and HSE06 on the channel's crystal (4 atoms): 11 s on 16 vCPUs (Intel Xeon).", "melt, quench and vibrations of the glass with PET-MAD, 6 runs (99 atoms): 1,258 to 2,766 s each on 4 vCPUs (AMD EPYC, Intel Xeon).", "r²SCAN relaxation of the glass in the DFT code, 6 runs (99 atoms): 297 to 1,242 s each on 16 vCPUs (Intel Xeon).", "levels of the glass in the DFT code, once with HSE06 and twice with dielectric-dependent PBE0, 6 runs (99 atoms): 712 to 1,100 s each on 16 vCPUs (Intel Xeon).", "melt and quench of the insulator on the channel with PET-MAD, 10 runs (283 atoms): 1,078 to 2,027 s each on 16 vCPUs (AMD EPYC, Intel Xeon).", "r²SCAN relaxation of the stack in the DFT code, 10 runs (373 atoms): 507 to 1,505 s each on 16 vCPUs (Intel Xeon)."]}